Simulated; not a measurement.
{"formula": "C6H14Bi2I8N2O4S2", "space_group": "P2_1", "property": "effective masses", "method": {"name": "r²SCAN+rVV10 without spin–orbit coupling or phonons, as the bare bands' conductivity masses, averaged over each edge's carriers at 300 K", "program": "The DFT code and BoltzTraP2 26.3.1"}, "notes": ["A carrier's mass is the harmonic mean over directions.", "The distance to the next band is the least at one k-point, among the states within 0.1 eV of the edge.", "Spin–orbit coupling on its heavy atoms can change the masses markedly.", "Coordinates of k are in the reciprocal axes of the conventional cell.", "The remaining notes are on the crystal's structure and ground state.", "Without spin–orbit coupling, the gap in r²SCAN+rVV10 of a compound of Pb, Bi or Po can be far wider than the real one, as it is in PbTe and Bi₂Te₃.", "With spin–orbit coupling a gap in r²SCAN+rVV10 is usually too narrow, so it needn't be nearer the real one than the gap without."], "caution": "Some of these results are doubtful; see the notes after them.", "structure": {"cell": {"a": 12.246, "b": 7.697, "c": 15.203, "beta": 92.94}, "sites": [["N", "2a", 0.1036, 0.0015, 0.4083], ["N", "2a", 0.2081, 0.5902, 0.0105], ["H", "2a", 0.0578, 0.9282, 0.3632], ["H", "2a", 0.0703, 0.1239, 0.4093], ["H", "2a", 0.0966, 0.9486, 0.4701], ["H", "2a", 0.139, 0.5464, 0.0398], ["H", "2a", 0.1628, 0.2858, 0.2286], ["H", "2a", 0.2276, 0.5004, 0.9638], ["H", "2a", 0.1884, 0.7063, 0.9791], ["H", "2a", 0.2685, 0.0554, 0.4427], ["H", "2a", 0.2691, 0.7458, 0.4207], ["H", "2a", 0.3133, 0.8866, 0.0731], ["H", "2a", 0.3441, 0.8412, 0.3376], ["H", "2a", 0.3686, 0.7925, 0.1714], ["H", "2a", 0.3764, 0.5896, 0.0463], ["H", "2a", 0.3577, 0.3313, 0.2344], ["Bi", "2a", 0.2498, 0.0935, 0.8149], ["Bi", "2a", 0.2901, 0.591, 0.6573], ["C", "2a", 0.2205, 0.0075, 0.3848], ["C", "2a", 0.2361, 0.1364, 0.3112], ["C", "2a", 0.2623, 0.8275, 0.3619], ["C", "2a", 0.2853, 0.4615, 0.1437], ["C", "2a", 0.2994, 0.6076, 0.0784], ["C", "2a", 0.3005, 0.7856, 0.1223], ["O", "2a", 0.1468, 0.2155, 0.2828], ["O", "2a", 0.1985, 0.3812, 0.1437], ["O", "2a", 0.3278, 0.1597, 0.2853], ["O", "2a", 0.3703, 0.4371, 0.1965], ["S", "2a", 0.1742, 0.7032, 0.2854], ["S", "2a", 0.1723, 0.8437, 0.1705], ["I", "2a", 0.0803, 0.9776, 0.9392], ["I", "2a", 0.111, 0.4259, 0.7889], ["I", "2a", 0.125, 0.9065, 0.6453], ["I", "2a", 0.1586, 0.4414, 0.5001], ["I", "2a", 0.3815, 0.749, 0.8388], ["I", "2a", 0.391, 0.2274, 0.9635], ["I", "2a", 0.4183, 0.2516, 0.6853], ["I", "2a", 0.4556, 0.7623, 0.559]], "relaxed_in": "r²SCAN+rVV10", "starting_structure": "a measured one from the Crystallography Open Database"}, "values": {"electron_mass_mₑ": 2.7, "electron_masses_by_direction_mₑ": {"along b": 1.0, "along [101]": 9.0, "at 13° from [10−1]": 38}, "electron_density_of_states_mass_mₑ": 3.5, "effective_density_of_conduction_states_at_300_K_per_cm3": 1.6e+20, "conduction_bottom_at": "Γ", "distance_to_the_next_conduction_band_eV": 0.01, "hole_mass_mₑ": 3.0, "hole_masses_by_direction_mₑ": {"along b": 1.8, "at 11° from the normal to the bc plane": 2.9, "at 11° from c": 11}, "hole_density_of_states_mass_mₑ": 2.9, "effective_density_of_valence_states_at_300_K_per_cm3": 1.3e+20, "valence_top_at": "Γ", "distance_to_the_next_valence_band_eV": 0.0}, "ground_state": {"method": "r²SCAN+rVV10", "program": "dft", "energy_above_hull_meV_per_atom": 96, "magnetic_order": "none"}, "notes_on_the_results": {"notes": ["With spin–orbit coupling the conduction bottom is at a point near k = (0.08, 0, −0.17), so the electrons' masses may differ from these.", "With spin–orbit coupling the valence top is at a point near k = (0.08, 0, −0.17), so the holes' masses may differ from these.", "The remaining notes are on the crystal's structure and ground state.", "The ground state's band edges weren't searched for again with spin–orbit coupling, so its gap with that may be too wide."], "on_the_method": {"known_error": "We have no test on bands as narrow as its holes', whose masses depend strongly on the functional, and whose real carriers often hop as small polarons."}}, "run_times": {"this_property": ["r²SCAN+rVV10 single point with band energies, 6 runs (76 atoms, 12 k-points): from 60 s (bands at 18 k-points) to 20 min (bands at 320 k-points) on 16 vCPUs (Intel Xeon), summing to 57 min.", "BoltzTraP2, band interpolation and Boltzmann transport (76 atoms, 15 bands, 401 irreducible k-points): 12 s on 4 vCPUs (Intel Xeon).", "Together these used 15 vCPU-hours."]}}